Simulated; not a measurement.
{"formula": "K3B6O10Cl", "space_group": "R3m", "property": "relaxed structure and ground state", "method": {"name": "BLYP", "program": "dft", "in_general": "The crystal is relaxed with density functional theory in a plane-wave PAW code, using BLYP, a GGA functional, with spin. DFT starts from a learned potential's guess (PET-MAD or PET-OMat) where that lies near the starting structure, and from the starting structure too where the guess goes far. A few collinear magnetic orders are tried wherever a moment survives, and the relaxation keeps the starting symmetry unless such an order lowers it. All this is at 0 K, for perfectly ordered crystals, without zero-point energy, spin–orbit coupling, a Hubbard U or long-range dispersion forces."}, "structure": {"cell": {"a": 10.223, "c": 9.19}, "sites": [["K", "9b", 0.1543, 0.8457, 0], ["B", "9b", 0.149, 0.851, 0.5509], ["B", "9b", 0.2455, 0.7545, 0.3347], ["O", "3a", 0, 0, 0.6656], ["O", "9b", 0.2196, 0.7804, 0.486], ["O", "18c", 0.101, 0.4337, 0.2557], ["Cl", "3a", 0, 0, 0.1977]], "relaxed_in": "BLYP", "starting_structure": "a measured one from the Crystallography Open Database", "before_relaxation": {"space_group": "R3m", "cell": {"a": 10.062, "c": 8.836}, "sites": [["K", "9b", 0.1538, 0.8462, 0], ["B", "9b", 0.1508, 0.8492, 0.5546], ["B", "9b", 0.2459, 0.7541, 0.336], ["O", "3a", 0, 0, 0.6602], ["O", "9b", 0.2232, 0.7768, 0.4936], ["O", "18c", 0.0991, 0.4316, 0.2577], ["Cl", "3a", 0, 0, 0.2112]]}}, "values": {"volume_Å3_per_atom": 13.86, "density_g_per_cm3": 2.26, "formation_energy_eV_per_atom": -2.478, "band_gap_eV": 5.29, "least_direct_gap_eV": 5.29, "magnetic_order": "none"}, "measured": ["Measured at an unlisted temperature: a = 10.062 Å and c = 8.836 Å (Wu et al., Journal of the American Chemical Society, 2011; COD 4106144). The relaxed volume is 7.4% larger. In the measured cell, the relaxed fractional coordinates put every atom within 0.10 Å of its measured place."], "notes_on_the_results": {"notes": ["Relaxed K₃B₆O₁₀Cl: space group R3m, 20 atoms in the primitive cell, 13.86 Å³ per atom, 2.26 g/cm³", "Neighbours: K has 6 O (2 at 2.83, 2 at 2.86 and 2 at 2.96 Å) and 2 Cl at 3.28 and 3.41 Å. B1 has 3 O (2 at 1.37 and 1 at 1.38 Å). B2 has 4 O (1 at 1.46, 2 at 1.48 and 1 at 1.56 Å). O1 has 3 B at 1.56 Å. O2 and O3 have 2 B at 1.37 to 1.48 Å (126 to 134° apart) and 2 K at 2.83 to 2.96 Å. Cl has 6 K (3 at 3.28 and 3 at 3.41 Å). The shortest K–B distance is 3.21 Å.", "Formation energy: −2.478 eV per atom, from bcc K (space group Im-3m), α-rhombohedral B (space group R-3m), O₂ molecules and Cl₂ molecules.", "Magnetism: no moments survive from a start with parallel spins.", "Band gap (BLYP): 5.29 eV, direct, at Γ."]}, "run_times": {"this_calculation": ["BLYP single point, 2 runs (20 atoms): 11 s (54 k-points, spin-polarised) and 12 s (175 k-points) on 4 vCPUs (AMD EPYC).", "BLYP relaxation (20 atoms, 54 k-points, 7 steps): 11 s on 4 vCPUs (AMD EPYC).", "BLYP single point with band energies, 2 runs (20 atoms, 54 k-points): 6 s (bands at 3 k-points) and 11 s (bands at 39 k-points) on 4 vCPUs (AMD EPYC).", "Together these used 3.4 vCPU-minutes."]}}